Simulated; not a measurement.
{"formula": "Cs2TeI6", "space_group": "Fm-3m", "property": "relaxed structure and ground state", "method": {"name": "PBEsol", "program": "dft", "in_general": "The crystal is relaxed with density functional theory in a plane-wave PAW code, using PBEsol, a GGA functional, with spin. DFT starts from a learned potential's guess (PET-MAD or PET-OMat) where that lies near the starting structure, and from the starting structure too where the guess goes far. A few collinear magnetic orders are tried wherever a moment survives, and the relaxation keeps the starting symmetry unless such an order lowers it. All this is at 0 K, for perfectly ordered crystals, without zero-point energy, spin–orbit coupling, a Hubbard U or long-range dispersion forces.", "caveats": ["Spin–orbit coupling, which is left out, may narrow this gap. In our tests on 207 iodides, pooled over methods from PBE and r²SCAN to hybrids and G₀W₀, it took 0.2 eV off the gap in the median, and up to 0.5."]}, "values": {"volume_Å3_per_atom": 43.37, "density_g_per_cm3": 4.91, "formation_energy_eV_per_atom": -0.826, "band_gap_eV": 1.14, "least_direct_gap_eV": 1.52, "magnetic_order": "none"}, "structure": {"cell": {"a": 11.601}, "sites": [["Cs", "8c", 0.25, 0.25, 0.25], ["Te", "4a", 0, 0, 0], ["I", "24e", 0.2528, 0, 0]], "relaxed_in": "PBEsol", "starting_structure": "a calculated one from the Materials Project", "before_relaxation": {"space_group": "Fm-3m", "cell": {"a": 11.865}, "sites": [["Cs", "8c", 0.25, 0.25, 0.25], ["Te", "4a", 0, 0, 0], ["I", "24e", 0.2493, 0, 0]]}}, "measured": ["Measured at an unlisted temperature: a = 11.700 Å (Manojlovic, Bulletin of the Institute of Nuclear Sciences Boris Kidrich 6, 149, 1956; COD 1534979). The relaxed volume is 2.5% smaller. Only the cell is compared, since that entry's coordinates are uncertain."], "notes_on_the_results": {"notes": ["Relaxed Cs₂TeI₆: space group Fm-3m, 9 atoms in the primitive cell, 43.37 Å³ per atom, 4.91 g/cm³", "Neighbours: Cs has 12 I at 4.10 Å [CsI₁₂ cuboctahedron]. Te has 6 I at 2.93 Å [TeI₆ octahedron]. I has 1 Te at 2.93 Å and 4 Cs at 4.10 Å.", "Formation energy: −0.826 eV per atom, from bcc Cs (space group Im-3m), trigonal Te (space group P3_121) and solid I₂ (space group Cmce).", "Magnetism: no moments survive from a start with parallel spins.", "Band gap (PBEsol): 1.14 eV, indirect, from Γ to L. The least direct gap is 1.52 eV, at L. Spin–orbit coupling, which is left out, may narrow this gap. In our tests on 207 iodides, pooled over methods from PBE and r²SCAN to hybrids and G₀W₀, it took 0.2 eV off the gap in the median, and up to 0.5."]}, "run_times": {"this_calculation": ["PBEsol single point (9 atoms, 3×3×3 k-mesh, spin-polarised): 7 s on 4 vCPUs (Intel Xeon).", "PBEsol relaxation, 2 runs (9 atoms): 16 s (3×3×3 k-mesh, 6 steps) and 31 s (5×5×5 k-mesh, 5 steps) on 4 vCPUs (Intel Xeon).", "PBEsol single point with band energies, 2 runs (9 atoms, 3×3×3 k-mesh): 12 s (bands at 13 k-points) and 24 s (bands at 22 k-points) on 4 vCPUs (Intel Xeon).", "Together these used 6.0 vCPU-minutes."]}}